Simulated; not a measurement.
{"subject": "Diffusion of Al along the coincidence interface of Cu(111) with N-terminated wurtzite AlN(000-1)", "series": ["Solutes and the host's own atoms diffusing along the coincidence interface of Cu(111) with N-terminated wurtzite AlN(000-1), in which the moving element changes", "Diffusion of Al along interfaces of Cu (fcc), in which the liner or cap changes"], "method": "Plane-wave PAW r²SCAN, at a cutoff of 510 eV, with no spin–orbit coupling, zero-point energy, tunnelling or entropy. The periodic cell has 160 sites and one defect, 9.1 Å from its images. Its size is fixed, as are the atoms at its second interface, 14.5 Å away through the Cu and 10.2 Å on the other side. The perfect crystal's cell has 108 sites, and meshes that are about as dense. A learned potential proposed the defect's forms and the hops between them, some of several atoms at once, from 4.5 Å into the Cu, where heights are negative, to 1.0 Å beyond the interface. The guest wasn't tried on the sites of the AlN or inside that, where it may lie lower. An optimiser of ours then relaxed on r²SCAN's forces the forms that might be lowest, and the forms and saddles of the lowest routes, aiming at 0.03 eV/Å, on 6 k-points and with a Gaussian smearing of 0.25 eV. Those runs had no spin. It passed by those of the host's hops that the potential, corrected by the case's DFT results, put about 0.3 eV or more under their route's top. Hops in which atoms pass from site to site in a ring round the cell were left out. Each relaxed hop was traced from end to end, in steps that move no atom by more than about 1 Å, so a short one may have no points but its ends and its top. No frequencies were calculated. Each energy is a single point on 34 k-points, with a search for lower electronic states, extrapolated from a smearing of 0.15 eV. There the program solves a few k-points and interpolates to the rest, and the search's trials take a coarser mesh. The other methods are such single points on r²SCAN's deciding structures, on 34 k-points, scaled to their own volume of Cu: PBEsol (480 eV, lengths × 0.9964) and RPBE (480 eV, lengths × 1.0269). Lengths, charges and moments are r²SCAN's. A route is a chain of hops that carries Al on without end, at least partly along the named direction, and its migration barrier is its highest point over that defect's lowest form. A guest and its vacancy or extra atom travel together, within about half the cell's width, so routes on which they part are left out. Each activation energy counts from the lowest state in its own cell, so where the interface binds the mover it can have a higher one than the crystal and still carry more. An activation energy adds the cost of forming that defect from the lowest state of Al in the same cell, with the host's atoms taken from or given to the perfect crystal.", "known_errors": "In random cases without a gap, a second search, twice as hard and on another potential, changed the easiest direction's value by 0.03 eV on average (2% of the mean value), and by over 0.1 eV in 4 of 32, and the other direction's by 0.02 eV on average (1% of the mean value), and by over 0.1 eV in 3 of 32. In tests, mostly of metals' grain boundaries, a new search in a cell of about twice the area changed the easiest direction's value by 0.15 eV on average (8% of the mean value), and by over 0.1 eV in 7 of 12, and the other direction's by 0.13 eV on average (6% of the mean value), and by over 0.1 eV in 3 of 11. One ordered boundary or interface at 0 K isn't a real one, which is more disordered and has many routes.", "lab_check": "This sort missed its lab check, of activation energies along wires' interfaces. Differences between liners or caps were off by 0.39 eV, or 128% of their measured size. Real liners and caps are often amorphous, and ours are crystals.", "clean_interface": {"method": "r²SCAN", "surface_cells_of_wire_and_partner": [13, 9], "angle_between_their_shortest_lattice_vectors_deg": 13.9, "wire_strain_percent": 0, "partner_principal_strains_percent": [-2.2, -2.2], "wire_thickness_A": 14.5, "partner_thickness_A": 10.3, "wire_atoms_in_a_full_layer": 13, "wire_atoms_added_at_the_interface": -3, "wires_outer_layers": [{"atoms": 10, "spacing_from_the_partners_first_layer_A": 1.85}], "pairs_across_the_interface": {"Cu-Al": {"shortest_A": 2.76, "within_3.04_A": {"pairs_per_nm2": 25.0, "mean_A": 2.9}}, "Cu-N": {"shortest_A": 1.92, "within_2.44_A": {"pairs_per_nm2": 16.7, "mean_A": 2.06}}}, "work_of_parting_one_layer_within_the_wire_J_m2": 3.4, "found_by": "learned potentials' searches over translations and the number of the wire's atoms, with the lowest forms relaxed in r²SCAN. The orientation and termination were chosen, and the interface was kept sharp."}, "in_the_perfect_crystal": [{"defect": "Al on a site", "searched": {"PET-MAD": {"starts": 5, "forms": 1}, "r²SCAN": {"forms": 1}}, "forms": [{"form": "A", "Al": {"neighbours_A": {"Cu": [2.54, 2.54, 2.54, 2.54, 2.54, 2.54, 2.54, 2.55, 2.55, 2.55, 2.55, 2.55]}, "next_atom_beyond_those_A": 3.58, "Voronoi_volume_A3": 11.7, "from_the_nearest_Cu_site_A": 0.0, "Bader_charge_e": 1.75}, "over_the_lowest_form_eV": {"r²SCAN": 0.0}}], "lowest_form_over_the_lowest_state_of_Al_here_eV": {"r²SCAN": 0.0, "PBEsol": 0.0, "RPBE": 0.0}}, {"defect": "Al in place of Cu, with one Cu vacancy", "searched": {"PET-MAD": {"starts": 20, "forms": 8, "paths": 22}, "r²SCAN": {"forms": 8, "paths": 2, "further_tops_looked_at": 5}}, "forms": [{"form": "A", "Al": {"neighbours_A": {"Cu": [2.51, 2.51, 2.51, 2.51, 2.53, 2.53, 2.57, 2.57, 2.57, 2.57, 2.6]}, "next_atom_beyond_those_A": 3.5, "Voronoi_volume_A3": 12.6, "from_the_nearest_Cu_site_A": 0.07, "Bader_charge_e": 1.7}, "emptiest_Cu_site_before_it_was_emptied": {"neighbours_A": {"Cu": [2.53, 2.53, 2.53, 2.53, 2.53, 2.53, 2.53, 2.53, 2.53, 2.53, 2.53, 2.53]}, "next_atom_beyond_those_A": 3.58, "Voronoi_volume_A3": 11.4}, "nearest_atom_to_that_site_now_A": 2.46, "Al_to_that_A": 2.46, "over_the_lowest_form_eV": {"r²SCAN": 0.0}}, {"form": "B", "Al": {"neighbours_A": {"Cu": [2.54, 2.54, 2.54, 2.54, 2.54, 2.54, 2.54, 2.54, 2.55, 2.55, 2.55, 2.55]}, "next_atom_beyond_those_A": 3.58, "Voronoi_volume_A3": 11.6, "from_the_nearest_Cu_site_A": 0.02, "Bader_charge_e": 1.77}, "emptiest_Cu_site_before_it_was_emptied": {"neighbours_A": {"Cu": [2.53, 2.53, 2.53, 2.53, 2.53, 2.53, 2.53, 2.53, 2.53, 2.53, 2.53, 2.53]}, "next_atom_beyond_those_A": 3.58, "Voronoi_volume_A3": 11.4}, "nearest_atom_to_that_site_now_A": 2.49, "Al_to_that_A": 3.56, "over_the_lowest_form_eV": {"r²SCAN": 0.02}}], "lowest_form_over_the_lowest_state_of_Al_here_eV": {"r²SCAN": 1.13, "PBEsol": 1.2, "RPBE": 0.99}, "main_hops": [{"hop": 1, "between_forms": ["A", "A"], "atoms_that_move_A": [["Al", 2.38]], "Al_at_the_top": {"neighbours_A": {"Cu": [2.35, 2.35, 2.35, 2.35, 2.73, 2.73, 2.73, 2.73]}, "next_atom_beyond_those_A": 3.31, "Voronoi_volume_A3": 14.5, "Bader_charge_e": 1.72}, "top_over_its_two_ends_eV": {"r²SCAN": [0.68, 0.68]}, "top_over_the_lowest_form_eV": {"r²SCAN": 0.68}}, {"hop": 2, "between_forms": ["A", "B"], "atoms_that_move_A": [["Cu", 2.46]], "Cu_at_the_top": {"neighbours_A": {"Cu": [2.33, 2.34, 2.35, 2.35, 2.7, 2.72, 2.74], "Al": [2.7]}, "next_atom_beyond_those_A": 3.29, "Voronoi_volume_A3": 14.4, "Bader_charge_e": 0.02}, "top_over_its_two_ends_eV": {"r²SCAN": [0.76, 0.74]}, "top_over_the_lowest_form_eV": {"r²SCAN": 0.76}}], "lowest_route_in_any_direction": {"hops_in_a_repeat": 7, "repeat_A": 2.53, "highest_hop": 2, "migration_barrier_eV": {"r²SCAN": 0.76, "PBEsol": 0.78, "RPBE": 0.65}}}, {"defect": "Al as an interstitial, or on a site beside an interstitial Cu atom", "not_calculated": "The learned potential put this defect's forms, and any routes that it found, over 1 eV above another's."}], "at_the_interface": [{"defect": "Al on a site", "searched": {"PET-MAD": {"starts": 25, "forms": 9}, "r²SCAN": {"forms": 2}}, "forms": [{"form": "A", "Al": {"height_A": -0.42, "neighbours_A": {"N": [2.06, 2.06, 2.06]}, "next_atom_beyond_those_A": 2.54, "Voronoi_volume_A3": 12.2, "from_the_nearest_Cu_site_A": 0.38}, "over_the_lowest_form_eV": {"r²SCAN": 0.0}}, {"form": "B", "Al": {"height_A": -0.94, "neighbours_A": {"N": [1.84]}, "next_atom_beyond_those_A": 2.39, "Voronoi_volume_A3": 14.1, "from_the_nearest_Cu_site_A": 0.09, "Bader_charge_e": 1.86}, "over_the_lowest_form_eV": {"r²SCAN": 0.08}}], "lowest_form_over_the_lowest_state_of_Al_here_eV": {"r²SCAN": 0.0, "PBEsol": 0.0, "RPBE": 0.09}}, {"defect": "Al in place of Cu, with one Cu vacancy", "searched": {"PET-MAD": {"starts": 192, "forms": 156, "paths": 224}, "r²SCAN": {"forms": 16, "paths": 10, "further_tops_looked_at": 7}}, "forms": [{"form": "A", "Al": {"height_A": -0.4, "neighbours_A": {"N": [1.93, 2.1, 2.13]}, "next_atom_beyond_those_A": 2.56, "Voronoi_volume_A3": 13.1, "from_the_nearest_Cu_site_A": 0.43, "Bader_charge_e": 2.0}, "emptiest_Cu_site_before_it_was_emptied": {"height_A": -0.92, "neighbours_A": {"N": [1.98]}, "next_atom_beyond_those_A": 2.42, "Voronoi_volume_A3": 12.8}, "nearest_atom_to_that_site_now_A": 2.01, "Al_to_that_A": 2.35, "over_the_lowest_form_eV": {"r²SCAN": 0.0}}, {"form": "B", "Al": {"height_A": -0.89, "neighbours_A": {"N": [1.84]}, "next_atom_beyond_those_A": 2.43, "Voronoi_volume_A3": 14.9, "from_the_nearest_Cu_site_A": 0.17, "Bader_charge_e": 1.82}, "emptiest_Cu_site_before_it_was_emptied": {"height_A": -0.8, "neighbours_A": {"N": [2.41, 2.41, 2.41], "Cu": [2.44, 2.44, 2.44, 2.55, 2.55, 2.55], "Al": [2.88, 2.88, 2.88]}, "next_atom_beyond_those_A": 3.63, "Voronoi_volume_A3": 13.0}, "nearest_atom_to_that_site_now_A": 2.25, "Al_to_that_A": 2.28, "over_the_lowest_form_eV": {"r²SCAN": 0.03}}, {"form": "C", "Al": {"height_A": -0.93, "neighbours_A": {"N": [1.82]}, "next_atom_beyond_those_A": 2.4, "Voronoi_volume_A3": 14.2, "from_the_nearest_Cu_site_A": 0.1, "Bader_charge_e": 1.88}, "emptiest_Cu_site_before_it_was_emptied": {"height_A": -0.8, "neighbours_A": {"N": [2.41, 2.41, 2.41], "Cu": [2.44, 2.44, 2.44, 2.55, 2.55, 2.55], "Al": [2.88, 2.88, 2.88]}, "next_atom_beyond_those_A": 3.63, "Voronoi_volume_A3": 13.0}, "nearest_atom_to_that_site_now_A": 2.26, "Al_to_that_A": 3.79, "over_the_lowest_form_eV": {"r²SCAN": 0.03}}, {"form": "D", "Al": {"height_A": -0.9, "neighbours_A": {"N": [1.83]}, "next_atom_beyond_those_A": 2.46, "Voronoi_volume_A3": 13.3, "from_the_nearest_Cu_site_A": 0.11, "Bader_charge_e": 1.88}, "emptiest_Cu_site_before_it_was_emptied": {"height_A": -0.8, "neighbours_A": {"N": [2.41, 2.41, 2.41], "Cu": [2.44, 2.44, 2.44, 2.55, 2.55, 2.55], "Al": [2.88, 2.88, 2.88]}, "next_atom_beyond_those_A": 3.63, "Voronoi_volume_A3": 13.0}, "nearest_atom_to_that_site_now_A": 2.2, "Al_to_that_A": 4.52, "over_the_lowest_form_eV": {"r²SCAN": 0.05}}, {"form": "E", "Al": {"height_A": -0.36, "neighbours_A": {"N": [1.96, 1.98, 2.21]}, "next_atom_beyond_those_A": 2.52, "Voronoi_volume_A3": 12.8, "from_the_nearest_Cu_site_A": 1.69, "Bader_charge_e": 2.13}, "emptiest_Cu_site_before_it_was_emptied": {"height_A": -0.8, "neighbours_A": {"N": [2.41, 2.41, 2.41], "Cu": [2.44, 2.44, 2.44, 2.55, 2.55, 2.55], "Al": [2.88, 2.88, 2.88]}, "next_atom_beyond_those_A": 3.63, "Voronoi_volume_A3": 13.0}, "nearest_atom_to_that_site_now_A": 2.14, "Al_to_that_A": 3.22, "host_atoms_well_off_their_sites": 2, "over_the_lowest_form_eV": {"r²SCAN": 0.9}}, {"form": "F", "Al": {"height_A": -0.91, "neighbours_A": {"N": [1.84]}, "next_atom_beyond_those_A": 2.44, "Voronoi_volume_A3": 13.3, "from_the_nearest_Cu_site_A": 0.13, "Bader_charge_e": 1.91}, "emptiest_Cu_site_before_it_was_emptied": {"height_A": -0.96, "neighbours_A": {"N": [1.92]}, "next_atom_beyond_those_A": 2.39, "Voronoi_volume_A3": 14.1}, "nearest_atom_to_that_site_now_A": 1.93, "Al_to_that_A": 3.36, "over_the_lowest_form_eV": {"r²SCAN": 1.13}}, {"form": "G", "Al": {"height_A": -0.92, "neighbours_A": {"N": [1.83]}, "next_atom_beyond_those_A": 2.47, "Voronoi_volume_A3": 13.8, "from_the_nearest_Cu_site_A": 0.13, "Bader_charge_e": 1.89}, "emptiest_Cu_site_before_it_was_emptied": {"height_A": -0.96, "neighbours_A": {"N": [1.92]}, "next_atom_beyond_those_A": 2.39, "Voronoi_volume_A3": 14.1}, "nearest_atom_to_that_site_now_A": 1.93, "Al_to_that_A": 3.11, "over_the_lowest_form_eV": {"r²SCAN": 1.16}}], "lowest_form_over_the_lowest_state_of_Al_here_eV": {"r²SCAN": 0.24, "PBEsol": 0.34, "RPBE": 0.0}, "main_hops": [{"hop": 1, "between_forms": ["E", "C"], "atoms_that_move_A": [["Cu", 2.88], ["Al", 1.87], ["Cu", 1.67]], "Al_at_the_top": {"height_A": -0.34, "neighbours_A": {"N": [1.96, 2.05, 2.08]}, "next_atom_beyond_those_A": 2.45, "Voronoi_volume_A3": 12.5, "Bader_charge_e": 2.13}, "top_over_its_two_ends_eV": {"r²SCAN": [0.24, 1.11]}, "top_over_the_lowest_form_eV": {"r²SCAN": 1.14}}, {"hop": 2, "between_forms": ["F", "D"], "atoms_that_move_A": [["Cu", 3.02], ["Cu", 2.31]], "Cu_at_the_top": {"height_A": -0.79, "neighbours_A": {"N": [2.08, 2.45, 2.85], "Cu": [2.38, 2.43, 2.59, 2.72], "Al": [2.59, 2.69, 2.9]}, "next_atom_beyond_those_A": 3.2, "Voronoi_volume_A3": 14.0, "Bader_charge_e": 0.26}, "top_over_its_two_ends_eV": {"r²SCAN": [0.12, 1.21]}, "top_over_the_lowest_form_eV": {"r²SCAN": 1.26}}, {"hop": 3, "between_forms": ["one that isn't listed", "one that isn't listed"], "atoms_that_move_A": [["Cu", 2.39], ["Cu", 2.35], ["Cu", 2.19]], "Cu_at_the_top": {"height_A": -2.71, "neighbours_A": {"Cu": [2.29, 2.34, 2.43, 2.46, 2.52, 2.83, 2.89], "Al": [2.63]}, "next_atom_beyond_those_A": 3.18, "Voronoi_volume_A3": 14.1}, "top_over_the_lowest_form_eV": {"r²SCAN": 1.31}}, {"hop": 4, "between_forms": ["F", "G"], "atoms_that_move_A": [["Cu", 2.72]], "Cu_at_the_top": {"height_A": -0.76, "neighbours_A": {"N": [2.1, 2.3], "Cu": [2.42, 2.56, 2.62], "Al": [2.53, 2.69]}, "next_atom_beyond_those_A": 2.85, "Voronoi_volume_A3": 14.3, "Bader_charge_e": 0.29}, "top_over_its_two_ends_eV": {"r²SCAN": [0.2, 0.16]}, "top_over_the_lowest_form_eV": {"r²SCAN": 1.33}}], "lowest_route_along_[-101]": {"hops_in_a_repeat": 16, "repeat_A": {"[-101]": 8.85, "[1-21]": 2.19}, "highest_hop": 4, "migration_barrier_eV": {"r²SCAN": 1.33, "PBEsol": 1.34, "RPBE": 1.4}}, "lowest_route_along_[1-21]": {"hops_in_a_repeat": 16, "repeat_A": {"[-101]": 8.85, "[1-21]": 2.19}, "highest_hop": 4, "migration_barrier_eV": {"r²SCAN": 1.33, "PBEsol": 1.34, "RPBE": 1.4}}}, {"defect": "Al as an interstitial, or on a site beside an interstitial Cu atom", "searched": {"PET-MAD": {"starts": 202, "forms": 107, "paths": 784}, "r²SCAN": {"forms": 13, "paths": 10, "further_tops_looked_at": 35}}, "forms": [{"form": "A", "Al": {"height_A": -1.0, "neighbours_A": {"N": [1.84]}, "next_atom_beyond_those_A": 2.41, "Voronoi_volume_A3": 15.2, "from_the_nearest_Cu_site_A": 0.14, "Bader_charge_e": 1.86}, "Cu_atom_farthest_off_a_site": {"height_A": -0.91, "neighbours_A": {"N": [2.34, 2.38], "Cu": [2.36, 2.42, 2.48, 2.49, 2.52, 2.53, 2.54, 2.67], "Al": [2.68]}, "next_atom_beyond_those_A": 3.04, "Voronoi_volume_A3": 11.7, "from_the_nearest_Cu_site_A": 1.63}, "Al_to_that_A": 3.93, "host_atoms_well_off_their_sites": 3, "over_the_lowest_form_eV": {"r²SCAN": 0.0}}, {"form": "B", "Al": {"height_A": -0.35, "neighbours_A": {"N": [2.02, 2.03, 2.03]}, "next_atom_beyond_those_A": 2.44, "Voronoi_volume_A3": 12.6, "from_the_nearest_Cu_site_A": 1.65}, "host_atoms_well_off_their_sites": 3, "over_the_lowest_form_eV": {"r²SCAN": 0.08}}, {"form": "C", "Al": {"height_A": -0.39, "neighbours_A": {"N": [2.03, 2.09, 2.09]}, "next_atom_beyond_those_A": 2.45, "Voronoi_volume_A3": 11.6, "from_the_nearest_Cu_site_A": 1.66}, "host_atoms_well_off_their_sites": 5, "over_the_lowest_form_eV": {"r²SCAN": 0.45}}, {"form": "D", "Al": {"height_A": -0.39, "neighbours_A": {"N": [2.0, 2.09, 2.11]}, "next_atom_beyond_those_A": 2.43, "Voronoi_volume_A3": 11.8, "from_the_nearest_Cu_site_A": 1.16}, "Cu_atom_farthest_off_a_site": {"height_A": -1.04, "neighbours_A": {"N": [2.3, 2.79, 2.85], "Cu": [2.32, 2.43, 2.44, 2.45, 2.46, 2.47], "Al": [2.59]}, "next_atom_beyond_those_A": 2.93, "Voronoi_volume_A3": 12.8, "from_the_nearest_Cu_site_A": 1.36}, "Al_to_that_A": 4.56, "host_atoms_well_off_their_sites": 4, "over_the_lowest_form_eV": {"r²SCAN": 0.54}}], "lowest_form_over_the_lowest_state_of_Al_here_eV": {"r²SCAN": 0.26, "PBEsol": 0.18, "RPBE": 0.35}, "main_hops": [{"hop": 1, "between_forms": ["one that isn't listed", "one that isn't listed"], "atoms_that_move_A": [["Cu", 1.45], ["Cu", 0.84]], "Cu_at_the_top": {"height_A": -0.97, "neighbours_A": {"N": [2.01], "Cu": [2.26, 2.36, 2.38, 2.51, 2.63, 2.7], "Al": [2.71]}, "next_atom_beyond_those_A": 3.02, "Voronoi_volume_A3": 13.1}, "top_over_the_lowest_form_eV": {"r²SCAN": 0.72}}, {"hop": 2, "between_forms": ["one that isn't listed", "one that isn't listed"], "atoms_that_move_A": [["Cu", 2.18]], "Cu_at_the_top": {"height_A": -0.99, "neighbours_A": {"N": [2.05], "Cu": [2.32, 2.37, 2.49, 2.68, 2.71], "Al": [2.47]}, "next_atom_beyond_those_A": 2.83, "Voronoi_volume_A3": 13.5}, "top_over_the_lowest_form_eV": {"r²SCAN": 0.73}}, {"hop": 3, "between_forms": ["one that isn't listed", "one that isn't listed"], "atoms_that_move_A": [["Cu", 1.6], ["Cu", 1.56], ["Cu", 1.19], ["Cu", 1.07]], "Cu_at_the_top": {"height_A": -0.87, "neighbours_A": {"Cu": [2.28, 2.32, 2.38, 2.46, 2.59, 2.78], "N": [2.36, 2.39, 2.78], "Al": [2.77]}, "next_atom_beyond_those_A": 2.95, "Voronoi_volume_A3": 12.5}, "top_over_the_lowest_form_eV": {"r²SCAN": 0.75}}, {"hop": 4, "between_forms": ["C", "D"], "atoms_that_move_A": [["Al", 2.95], ["Cu", 1.44], ["Cu", 1.2]], "Al_at_the_top": {"height_A": -0.37, "neighbours_A": {"N": [2.01, 2.1, 2.1]}, "next_atom_beyond_those_A": 2.39, "Voronoi_volume_A3": 11.3}, "top_over_its_two_ends_eV": {"r²SCAN": [0.32, 0.24]}, "top_over_the_lowest_form_eV": {"r²SCAN": 0.78}}], "lowest_route_along_[-101]": {"highest_hop": 4, "migration_barrier_eV": {"r²SCAN": 0.78, "PBEsol": 0.79, "RPBE": 0.7}}, "lowest_route_along_[1-21]": {"highest_hop": 4, "migration_barrier_eV": {"r²SCAN": 0.78, "PBEsol": 0.79, "RPBE": 0.7}}}], "result": {"in the perfect crystal": {"carried_in_r²SCAN_by": "Al in place of Cu, with one Cu vacancy", "activation_energy_eV": {"r²SCAN": 1.88, "PBEsol": 1.98, "RPBE": 1.64}}, "along [-101]": {"carried_in_r²SCAN_by": "Al as an interstitial, or on a site beside an interstitial Cu atom", "activation_energy_eV": {"r²SCAN": 1.04, "PBEsol": 0.97, "RPBE": 1.04}}, "along [1-21]": {"carried_in_r²SCAN_by": "Al as an interstitial, or on a site beside an interstitial Cu atom", "activation_energy_eV": {"r²SCAN": 1.04, "PBEsol": 0.97, "RPBE": 1.04}}, "easiest_top_over_the_lowest_state_in_the_perfect_crystal_eV": {"r²SCAN": 0.1, "PBEsol": -0.07, "RPBE": 0.27}, "easiest_direction_less_the_perfect_crystal_eV": {"r²SCAN": -0.84, "PBEsol": -1.02, "RPBE": -0.59}, "with_the_segregation_energy_counted": {"about": "That difference plus the segregation energy is the change in the activation energy of the flux of Al, while it's dilute and in equilibrium with the perfect crystal. A strongly bound one soon fills its sites, and then gains less.", "easiest_direction_less_the_perfect_crystal_eV": {"r²SCAN": -1.78, "PBEsol": -2.05, "RPBE": -1.36}, "agreement": "The methods agree on the sign. In r²SCAN, PBEsol and RPBE that flux has a lower activation energy along the interface. They span 0.69 eV, or 34% of the largest."}, "log10_rates": {"about": "The common logarithm of (kT/h) exp(−E/kT), per second, with that activation energy as E. The prefactor is assumed, and entropies and correlation are left out, so it may be off by a few powers of ten.", "at_100_C": {"easiest direction": {"r²SCAN": -1.2, "PBEsol": -0.2, "RPBE": -1.2, "spread": 1.0}, "perfect crystal": {"r²SCAN": -12.5, "PBEsol": -13.9, "RPBE": -9.3, "spread": 4.6}}, "at_400_C": {"easiest direction": {"r²SCAN": 5.4, "PBEsol": 5.9, "RPBE": 5.4, "spread": 0.5}, "perfect crystal": {"r²SCAN": -0.9, "PBEsol": -1.7, "RPBE": 0.9, "spread": 2.6}}}}, "structures": {"of": "Al as an interstitial, or on a site beside an interstitial Cu atom, at the interface, relaxed in r²SCAN", "cell_A": [[8.849, 2.1896, 0.0], [-6.3207, 6.5687, 0.0], [0.0, 0.0, 24.7168]], "interface_at_z_A": 12.36, "symbols": "N N N N N N N N N Al Al Al Al Al Al Al Al Al Cu Cu Cu Cu Cu Cu Cu Cu Cu Cu Cu Cu Cu N N N N N N N N N Al Al Al Al Al Al Al Al Al N N N N N N N N N Al Al Al Al Al Al Al Al Al N N N N N N N N N Al Al Al Al Al Al Al Al Al Cu Cu Cu Cu Cu Cu Cu Cu Cu Cu Cu Cu Cu Cu Cu Cu Cu Cu Cu Cu Cu Cu Cu Cu Cu Cu Cu Cu Cu Cu Cu Cu Cu Cu Cu Cu Cu Cu Cu Cu Cu Cu Cu Cu Cu Cu Cu Cu Cu Cu Cu Cu Cu Cu Cu Cu Cu Cu Cu Cu Cu Cu Cu Cu Cu Cu Cu Cu Cu Cu Cu Cu Cu Cu Cu Al", "lowest_form_A": [[-2.94, 5.58, 20.79], [-0.85, 3.39, 20.79], [-0.0, 6.32, 20.79], [1.27, 1.2, 20.8], [2.1, 4.13, 20.8], [2.95, 7.04, 20.79], [4.22, 1.95, 20.8], [5.05, 4.87, 20.79], [7.16, 2.67, 20.79], [-3.35, 7.28, 21.42], [-1.26, 5.09, 21.43], [-0.41, 8.02, 21.44], [0.83, 2.9, 21.42], [1.68, 5.84, 21.44], [2.53, 8.74, 21.44], [3.79, 3.66, 21.42], [-4.21, 4.38, 21.43], [6.73, 4.37, 21.43], [5.06, 5.32, 23.73], [-5.07, 5.36, 23.77], [-0.0, 0.98, 23.82], [-1.25, 3.17, 23.73], [-2.55, 5.35, 23.73], [2.51, 0.97, 23.88], [1.28, 3.16, 23.88], [0.02, 5.35, 23.77], [-1.28, 7.52, 23.82], [3.79, 3.14, 23.88], [2.55, 5.34, 23.82], [1.26, 7.53, 23.75], [6.32, 3.14, 23.77], [-3.32, 7.3, 13.3], [-1.19, 5.12, 13.3], [-0.37, 8.05, 13.24], [0.9, 2.94, 13.36], [1.76, 5.87, 13.26], [8.89, 2.22, 13.31], [3.83, 3.66, 13.32], [-4.15, 4.4, 13.19], [6.78, 4.39, 13.25], [-2.87, 5.62, 13.85], [-0.79, 3.42, 13.89], [0.06, 6.34, 13.88], [1.32, 1.24, 13.89], [2.15, 4.16, 13.89], [3.0, 7.09, 13.84], [4.25, 1.96, 13.88], [5.1, 4.87, 13.84], [7.22, 2.7, 13.88], [-2.91, 5.6, 15.76], [-0.81, 3.41, 15.79], [0.05, 6.34, 15.78], [1.3, 1.22, 15.8], [2.14, 4.15, 15.79], [3.0, 7.07, 15.75], [4.25, 1.95, 15.78], [5.09, 4.88, 15.75], [7.19, 2.69, 15.78], [-3.33, 7.3, 16.38], [-1.23, 5.12, 16.37], [-0.39, 8.04, 16.39], [0.88, 2.93, 16.38], [1.73, 5.86, 16.38], [2.56, 8.77, 16.38], [3.83, 3.66, 16.37], [4.67, 6.58, 16.38], [6.77, 4.39, 16.38], [-3.35, 7.3, 18.29], [-1.24, 5.11, 18.27], [-0.4, 8.03, 18.29], [0.86, 2.92, 18.29], [1.71, 5.84, 18.28], [2.54, 8.76, 18.28], [3.81, 3.65, 18.28], [4.66, 6.57, 18.27], [6.75, 4.38, 18.28], [-2.92, 5.59, 18.88], [-0.83, 3.4, 18.88], [0.02, 6.32, 18.89], [1.28, 1.21, 18.89], [2.12, 4.14, 18.89], [2.97, 7.06, 18.89], [4.23, 1.95, 18.89], [5.07, 4.87, 18.89], [7.18, 2.68, 18.89], [6.28, 4.58, 1.12], [-3.84, 4.58, 1.12], [-5.11, 6.77, 1.18], [-0.05, 2.4, 1.17], [-1.31, 4.6, 1.12], [-2.57, 6.77, 1.17], [2.49, 2.4, 1.21], [1.22, 4.6, 1.18], [-0.04, 6.78, 1.16], [5.03, 2.39, 1.19], [3.76, 4.59, 1.17], [2.48, 6.78, 1.16], [7.54, 2.39, 1.16], [-1.35, 1.64, 3.21], [-2.61, 3.84, 3.18], [-3.87, 6.02, 3.21], [1.17, 1.64, 3.23], [-0.09, 3.84, 3.21], [-1.34, 6.02, 3.21], [3.72, 1.64, 3.23], [2.44, 3.84, 3.23], [1.18, 6.03, 3.23], [6.24, 1.64, 3.23], [4.98, 3.84, 3.22], [3.71, 6.03, 3.21], [2.44, 8.21, 3.22], [-2.65, 5.27, 5.27], [2.4, 0.89, 5.28], [1.14, 3.08, 5.28], [-0.12, 5.27, 5.28], [-1.39, 7.46, 5.28], [3.67, 3.08, 5.28], [2.41, 5.27, 5.28], [1.14, 7.46, 5.28], [6.2, 3.09, 5.28], [4.94, 5.27, 5.27], [-5.18, 5.27, 5.28], [-0.13, 0.89, 5.28], [-1.39, 3.08, 5.27], [-1.43, 4.53, 7.33], [-2.71, 6.72, 7.34], [2.36, 2.33, 7.33], [1.1, 4.51, 7.33], [-0.17, 6.71, 7.33], [4.9, 2.33, 7.34], [3.64, 4.51, 7.34], [2.36, 6.69, 7.34], [7.42, 2.32, 7.33], [6.17, 4.53, 7.35], [-3.96, 4.52, 7.33], [-5.23, 6.7, 7.33], [-0.16, 2.33, 7.33], [-0.23, 3.74, 9.41], [-1.51, 6.0, 9.39], [3.61, 1.64, 9.41], [2.31, 3.77, 9.41], [0.98, 5.93, 9.4], [6.13, 1.58, 9.4], [4.91, 3.8, 9.41], [3.56, 5.91, 9.4], [2.33, 8.07, 9.4], [-1.4, 1.53, 9.41], [-2.72, 3.79, 9.41], [-4.01, 5.96, 9.4], [1.09, 1.55, 9.41], [0.98, 2.98, 11.42], [-0.59, 5.11, 11.42], [-1.44, 7.47, 11.44], [3.62, 3.25, 11.41], [2.2, 5.3, 11.4], [0.99, 7.35, 11.46], [6.14, 2.97, 11.45], [-0.05, 0.6, 11.42], [7.19, 5.08, 11.4], [2.48, 0.77, 11.4], [-4.09, 4.46, 11.36]], "top_of_the_easiest_route_A": [[-2.94, 5.58, 20.79], [-0.85, 3.39, 20.79], [-0.0, 6.32, 20.79], [1.27, 1.2, 20.8], [2.1, 4.13, 20.8], [2.95, 7.04, 20.79], [4.22, 1.95, 20.8], [5.05, 4.87, 20.79], [7.16, 2.67, 20.79], [-3.35, 7.28, 21.42], [-1.26, 5.09, 21.43], [-0.41, 8.02, 21.44], [0.83, 2.9, 21.42], [1.68, 5.84, 21.44], [2.53, 8.74, 21.44], [3.79, 3.66, 21.42], [-4.21, 4.38, 21.43], [6.73, 4.37, 21.43], [5.06, 5.32, 23.73], [-5.07, 5.36, 23.77], [-0.0, 0.98, 23.82], [-1.25, 3.17, 23.73], [-2.55, 5.35, 23.73], [2.51, 0.97, 23.88], [1.28, 3.16, 23.88], [0.02, 5.35, 23.77], [-1.28, 7.52, 23.82], [3.79, 3.14, 23.88], [2.55, 5.34, 23.82], [1.26, 7.53, 23.75], [6.32, 3.14, 23.77], [-3.36, 7.43, 13.22], [-1.23, 5.14, 13.3], [-0.41, 8.05, 13.25], [0.99, 2.94, 13.22], [1.72, 5.9, 13.31], [8.86, 2.25, 13.3], [3.75, 3.61, 13.25], [-4.2, 4.42, 13.33], [6.76, 4.41, 13.32], [-2.93, 5.64, 13.84], [-0.79, 3.41, 13.82], [0.03, 6.36, 13.88], [1.24, 1.22, 13.92], [2.13, 4.24, 13.94], [2.96, 7.12, 13.86], [4.3, 1.96, 13.96], [5.07, 4.9, 13.84], [7.17, 2.7, 13.85], [-2.93, 5.64, 15.75], [-0.8, 3.42, 15.74], [0.02, 6.35, 15.78], [1.28, 1.24, 15.79], [2.12, 4.16, 15.81], [2.96, 7.09, 15.78], [4.23, 1.97, 15.82], [5.06, 4.88, 15.76], [7.17, 2.69, 15.77], [-3.36, 7.32, 16.41], [-1.25, 5.12, 16.36], [-0.4, 8.05, 16.41], [0.86, 2.94, 16.4], [1.7, 5.88, 16.4], [2.53, 8.78, 16.39], [3.81, 3.68, 16.41], [4.65, 6.6, 16.36], [6.76, 4.4, 16.35], [-3.36, 7.31, 18.3], [-1.25, 5.11, 18.26], [-0.41, 8.04, 18.3], [0.85, 2.93, 18.29], [1.7, 5.85, 18.29], [2.54, 8.77, 18.29], [3.8, 3.66, 18.3], [4.65, 6.58, 18.26], [6.75, 4.39, 18.26], [-2.94, 5.6, 18.89], [-0.84, 3.41, 18.89], [0.01, 6.33, 18.9], [1.27, 1.22, 18.9], [2.11, 4.15, 18.9], [2.96, 7.07, 18.89], [4.22, 1.96, 18.91], [5.07, 4.88, 18.89], [7.17, 2.69, 18.89], [6.31, 4.57, 1.11], [-3.82, 4.57, 1.11], [-5.09, 6.76, 1.17], [-0.03, 2.39, 1.16], [-1.28, 4.58, 1.11], [-2.55, 6.76, 1.16], [2.51, 2.39, 1.21], [1.25, 4.59, 1.18], [-0.01, 6.77, 1.15], [5.05, 2.38, 1.18], [3.78, 4.58, 1.17], [2.5, 6.77, 1.15], [7.56, 2.38, 1.15], [-1.31, 1.62, 3.19], [-2.57, 3.81, 3.18], [-3.83, 6.0, 3.2], [1.22, 1.62, 3.22], [-0.04, 3.81, 3.19], [-1.3, 5.99, 3.19], [3.76, 1.62, 3.22], [2.49, 3.82, 3.22], [1.23, 6.0, 3.21], [6.28, 1.62, 3.21], [5.02, 3.82, 3.21], [3.76, 6.02, 3.21], [2.49, 8.19, 3.21], [-2.59, 5.24, 5.25], [2.46, 0.87, 5.29], [1.21, 3.04, 5.26], [-0.05, 5.23, 5.24], [-1.32, 7.42, 5.25], [3.73, 3.05, 5.28], [2.48, 5.24, 5.26], [1.21, 7.42, 5.25], [6.26, 3.05, 5.26], [5.0, 5.24, 5.27], [-5.11, 5.26, 5.28], [-0.06, 0.86, 5.26], [-1.32, 3.05, 5.24], [-1.36, 4.5, 7.27], [-2.63, 6.7, 7.31], [2.45, 2.29, 7.4], [1.2, 4.45, 7.3], [-0.08, 6.65, 7.28], [4.99, 2.28, 7.31], [3.73, 4.45, 7.34], [2.45, 6.64, 7.3], [7.52, 2.28, 7.28], [6.28, 4.49, 7.31], [-3.88, 4.48, 7.32], [-5.14, 6.69, 7.36], [-0.05, 2.28, 7.3], [-0.22, 3.71, 9.27], [-1.42, 5.96, 9.33], [3.75, 1.65, 9.47], [2.41, 3.73, 9.52], [1.11, 5.83, 9.31], [6.31, 1.5, 9.3], [5.12, 3.7, 9.34], [3.68, 5.86, 9.37], [2.47, 7.98, 9.36], [-1.24, 1.45, 9.35], [-2.66, 3.73, 9.41], [-3.91, 5.92, 9.36], [1.21, 1.54, 9.65], [0.73, 3.75, 11.36], [-1.54, 4.67, 11.4], [-0.9, 8.82, 11.41], [4.04, 4.31, 11.33], [2.23, 5.98, 11.4], [-0.1, 6.61, 11.29], [-4.09, 4.51, 11.39], [-0.22, 0.36, 11.4], [6.66, 4.45, 11.38], [3.51, 0.21, 11.34], [2.6, 2.4, 11.98]]}, "run_times": ["search for forms and paths on the learned potential PET-MAD, 28 runs (107 to 161 atoms): 2 to 5,005 s each on 8 vCPUs (AMD EPYC, Intel Xeon).", "search for forms and paths on the learned potential PET-MAD, 2 runs (159 to 161 atoms): 4,196 to 7,237 s each on 16 vCPUs (AMD EPYC).", "r²SCAN relaxations of forms, paths and saddles in the DFT code, 90 runs (107 to 161 atoms): 120 to 7,511 s each on 8 vCPUs (AMD EPYC, Intel Xeon).", "r²SCAN single point, with a search for lower electronic states, in the DFT code, 27 runs (107 to 161 atoms): 37 to 59 s each on one H100.", "PBEsol stresses of the perfect crystal, for its lattice, in the DFT code (1 atoms): 4 s on 16 vCPUs (AMD EPYC).", "PBEsol single point, with a search for lower electronic states, in the DFT code, 10 runs (107 to 160 atoms): 21 to 33 s each on one H100.", "RPBE stresses of the perfect crystal, for its lattice, in the DFT code (1 atoms): 5 s on 16 vCPUs (AMD EPYC).", "RPBE single point, with a search for lower electronic states, in the DFT code, 10 runs (107 to 160 atoms): 24 to 34 s each on one H100.", "PBEsol single point, with a search for lower electronic states, in the DFT code, 3 runs (161 atoms): 479 to 730 s each on 16 vCPUs (AMD EPYC 9755, Intel Xeon).", "RPBE single point, with a search for lower electronic states, in the DFT code, 3 runs (161 atoms): 452 to 549 s each on 16 vCPUs (AMD EPYC).", "r²SCAN single point, with a search for lower electronic states, in the DFT code (160 atoms): 44 s on one H200.", "PBEsol single point, with a search for lower electronic states, in the DFT code (160 atoms): 29 s on one H200.", "RPBE single point, with a search for lower electronic states, in the DFT code (160 atoms): 29 s on one H200."]}